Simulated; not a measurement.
{"formula": "Na2CdSnCl6", "space_group": "R3", "property": "relaxed structure and formation energy", "method": {"name": "r²SCAN+rVV10", "program": "dft"}, "notes": ["A learned potential took the relaxation's first steps, and DFT finished it. No distortion of lower symmetry was looked for, except any that an order of spins or orbitals brings, so the crystal may be unstable against one.", "The values with spin–orbit coupling rest on a further run, with no atom moved. All the others leave it out.", "The hull is built from a list of measured and predicted phases of these elements, in the same method. Most of those were relaxed by a learned potential and then loosely by DFT, which in a few left the potential's cell as it was.", "A label such as Na1 counts that element's sites, in the structure's order.", "The formation energy is relative to bcc Na, hcp Cd, grey Sn and Cl₂ molecules.", "Our list of phases has no other structure of this formula, so none was compared.", "The gap of a halide in r²SCAN+rVV10 is typically 25 to 35% too narrow, by our tests."], "values": {"formation_energy_eV_per_atom": -1.619, "energy_above_hull_meV_per_atom": 38, "cohesive_energy_eV_per_atom": 3.11, "band_gap_eV": 3.19, "gap_is_direct": false, "least_direct_gap_eV": 3.44, "density_g_per_cm3": 3.17, "volume_Å3_per_atom": 25.65, "magnetic_order": "none", "formation_energy_with_spin_orbit_eV_per_atom": -1.615, "band_gap_with_spin_orbit_eV": 3.16, "least_direct_gap_with_spin_orbit_eV": 3.42, "dimensions_of_bonding": 3, "is_polar": true, "nearest_neighbours_Å": {"Cd–Cl": 2.6, "Na–Cl": 2.72, "Sn–Cl": 2.77}, "neighbours": {"Na1": "6 Cl (3 at 2.72 and 3 at 2.83 Å) [NaCl₆ octahedron, angles 82 to 101°]", "Na2": "6 Cl (3 at 2.74 and 3 at 2.84 Å) [NaCl₆ octahedron, angles 77 to 102°]", "Cd": "6 Cl (3 at 2.60 and 3 at 2.69 Å) [CdCl₆ octahedron, angles 83 to 98°]", "Sn": "6 Cl (3 at 2.77 and 3 at 2.90 Å) [SnCl₆ octahedron, angles 82 to 100°]", "Cl1": "1 Cd at 2.60 Å, 2 Na at 2.74 and 2.83 Å and 1 Sn at 2.90 Å", "Cl2": "1 Cd at 2.69 Å, 2 Na at 2.72 and 2.84 Å and 1 Sn at 2.77 Å"}, "shortest_distances_of_other_pairs_Å": {"Na–Sn": 3.68, "Na–Cd": 3.71}, "lowest_mixture_of_other_formulas": [{"formula": "NaSn2Cl5", "space_group": "Pnnm", "share_of_atoms": 0.4, "formation_energy_eV_per_atom": -1.456, "structure_is_from": "the Materials Project"}, {"formula": "Na6CdCl8", "space_group": "Fm-3m", "share_of_atoms": 0.375, "formation_energy_eV_per_atom": -2.006, "structure_is_from": "the Materials Project"}, {"formula": "CdCl2", "space_group": "R-3m", "share_of_atoms": 0.225, "formation_energy_eV_per_atom": -1.429, "structure_is_from": "the Materials Project"}], "energy_above_that_mixture_meV_per_atom": 38}, "structure": {"cell": {"a": 6.904, "c": 18.639}, "sites": [["Na", "3a", 0, 0, 0], ["Na", "3a", 0, 0, 0.4948], ["Cd", "3a", 0, 0, 0.6939], ["Sn", "3a", 0, 0, 0.1975], ["Cl", "9b", 0.0242, 0.339, 0.7625], ["Cl", "9b", 0.0346, 0.6635, 0.2672]], "relaxed_in": "r²SCAN+rVV10", "before_relaxation": {"source": "a calculated one from the Alexandria database", "space_group": "R3", "cell": {"a": 7.044, "c": 18.995}, "sites": [["Na", "3a", 0, 0, 0], ["Na", "3a", 0, 0, 0.4963], ["Cd", "3a", 0, 0, 0.6969], ["Sn", "3a", 0, 0, 0.1991], ["Cl", "9b", 0.0301, 0.3397, 0.7654], ["Cl", "9b", 0.0404, 0.6731, 0.2703]]}}, "notes_on_the_results": {"notes": ["Through its 6 Cl, Na1 shares a face with 1 Sn, edges with 3 Cd, and corners with 6 Na (Na–Cl–Na 127 to 134°) and 3 Sn. Through its 6 Cl, Na2 shares a face with 1 Cd, edges with 3 Sn, and corners with 6 Na (Na–Cl–Na 127 to 134°) and 3 Cd. Through its 6 Cl, Cd shares a face with 1 Na, edges with 3 Na, and corners with 3 Na and 6 Sn. Through its 6 Cl, Sn shares a face with 1 Na, edges with 3 Na, and corners with 3 Na and 6 Cd.", "No moments survive from a start with parallel spins.", "The band gap is indirect, from the zone-boundary point k = (0, 0.5, 1) to the zone-boundary point k = (0.5, 0, 0.5). The least direct gap lies at the zone-boundary point k = (0, 0, 1.5). Here k is in the reciprocal axes of the conventional cell."], "on_the_method": {"known_error": "On compounds with a large volume per atom in our tests, it missed measured formation enthalpies by 0.06 eV per atom and volumes by 1.7% on average. Its competing phases and elements may have used any of our builds. Put on one zero, their energies agreed within 0.13 meV per atom in nine of ten, but about one magnetic run in fifty ended in another state."}}, "run_times": {"relaxation_and_ground_state": ["The learned potential PET-MAD, first guess at the structure, which DFT may not use (10 atoms): 15 s on 4 vCPUs (AMD EPYC).", "r²SCAN+rVV10 single point, 3 runs (10 atoms): from 9 s (50 k-points, spin-polarised) to 27 s (196 k-points) on 4 vCPUs, summing to 45 s.", "r²SCAN+rVV10 relaxation (10 atoms, 50 k-points, 5 steps): 12 s on 16 vCPUs (Intel Xeon).", "r²SCAN+rVV10 single point with band energies, 2 runs (10 atoms, 50 k-points): 13 s (bands at 17 k-points) and 21 s (bands at 42 k-points) on 4 vCPUs (Intel Xeon).", "r²SCAN+rVV10+SOC single point with band energies (10 atoms, 3×3×3 k-mesh, bands at 9 k-points): 10 s on 16 vCPUs (Intel Xeon).", "Together these used 12 vCPU-minutes."]}}